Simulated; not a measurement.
{"formula": "Zr2CN", "space_group": "R-3m", "property": "orbital make-up of the electronic states", "method": {"name": "r²SCAN, with Löwdin's projections of the states", "program": "our DFT code", "known_error": "In our tests on 61 crystals, our DFT code and VASP agreed within 0.05 eV on a centre and 1 point on a share nine times in ten, but another choice of orbitals often changes a share by 10 to 60% of itself, and typically moves a centre by 0.1 eV, or by 0.3 for an early metal's d and 0.7 for a metal's p."}, "notes": ["Our DFT code projects the states on free atoms' orbitals, made orthogonal by Löwdin's method, and our own script averages over energy, so counts and shares are approximate.", "A shell's centre is the mean energy of the middle 80% of its filled states, over all its element's atoms, and its marks are the means around their 10% and 90% points. Its count includes its share of the bonds, so a formally empty shell has one too.", "What a shell has below the lowest energy that is counted, as in the 2s bands of N, O and F, is left out, so its count can be short.", "Energies are from the Fermi level, and states are counted down to −12 eV. A shell may have gaps between its marks, so its centre is a mean and needn't be a level. Weight in a distant band can pull a mark far out, and the centre too.", "Densities of states are of both spins, and are converged to about 5%, except beside narrow peaks and in dips. Those at the Fermi level are averaged over about 0.1 eV, so beside a steep edge they take in its tail.", "The rest of the states lies in shells that aren't named, such as most elements' outer s, or in no orbital, as between the atoms. Most metals' empty p shells aren't projected on, so their neighbours' counts and shares take in part of that weight."], "caution": "The crystal's structure or ground state is in some doubt; see the notes after the results.", "structure": {"cell": {"a": 3.288, "c": 16.118}, "sites": [["Zr", "6c", 0, 0, 0.2509], ["C", "3a", 0, 0, 0], ["N", "3b", 0, 0, 0.5]], "relaxed_in": "r²SCAN", "starting_structure": "a calculated one from the Materials Project"}, "values": {"filled_shells": {"Zr 4d": {"electrons_per_atom": 2.6, "centre_eV": -3.98, "lower_mark_eV": -8.0, "upper_mark_eV": -1.3}, "C 2p": {"electrons_per_atom": 3.4, "centre_eV": -3.37, "lower_mark_eV": -5.1, "upper_mark_eV": -2.0}, "N 2p": {"electrons_per_atom": 4.2, "centre_eV": -4.78, "lower_mark_eV": -6.0, "upper_mark_eV": -2.8}}, "states_at_the_fermi_level_per_eV_per_atom": 0.25, "mean_states_per_eV_per_atom_in_ranges_from_the_fermi_level": {"−1.5 to 0 eV": 0.16, "−0.3 to 0 eV": 0.23, "0 to 0.3 eV": 0.26, "0 to 1.5 eV": 0.31}, "shares_at_the_fermi_level_percent": {"Zr 4d": 73, "N 2p": 13, "C 2p": 11, "the rest": 3}, "states_at_the_fermi_level_per_eV_per_atom_of_its_element": {"Zr 4d": 0.36, "C 2p": 0.11, "N 2p": 0.12}}, "ground_state": {"method": "r²SCAN", "program": "our DFT code", "energy_above_hull_meV_per_atom": 8, "magnetic_order": "none"}, "notes_on_the_results": {"notes": ["Within 1.5 eV of the Fermi level the density of states, per eV and atom and averaged over about 0.1 eV, is highest (0.39) at the upper end of that range. Within 1.5 eV of the Fermi level it is lowest (0.099) at the lower end of that range.", "The remaining notes are on the crystal's structure and ground state.", "The crystal lies 8 meV per atom above another structure of this formula, one from our own calculations in space group I4_1/amd."]}, "run_times": {"this_property": ["Our DFT code, r²SCAN single point with density of states (4 atoms, 13×13×13 k-mesh, 23×23×23 k-mesh for the density of states): 9 s on 16 vCPUs (AMD EPYC)."]}}